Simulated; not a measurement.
{"material": "amorphous Ge₃₄Sb₃₄Se₃₂", "nominal_atomic_percent": {"Ge": 34.0, "Sb": 34.0, "Se": 32.0}, "how_its_cells_were_made": "A learned potential (a NEP) cooled 6 melts of about 100 atoms (starting temperature 1200 K) at 0.7 K/ps, under 0.3 GPa, and another, PET-MAD, annealed them. VASP, in r²SCAN+rVV10 without spin, then relaxed each glass's atoms and volume at 0 K. The melts were cooled under a load, which was chosen to bring six trial glasses near their measured densities. So fast a quench leaves more disorder than a real glass has, and the composition may really crystallise or unmix.", "cell": "Number 6 of 6. One cell's values scatter about the glass's.", "atoms_in_the_cell": {"Ge": 34, "Sb": 34, "Se": 32}, "structure": {"method": "A learned potential's quench, last relaxed in r²SCAN+rVV10 by our DFT code.", "cubic_cell_side_angstrom": 14.154, "positions_angstrom": {"Ge": [[7.13, 13.69, 8.03], [10.43, 12.31, 0.4], [10.52, 3.78, 5.72], [7.08, 6.01, 5.95], [13.91, 7.9, 7.83], [11.4, 10.49, 6.01], [8.91, 0.66, 2.78], [12.51, 13.41, 3.37], [0.1, 4.35, 6.6], [13.16, 11.14, 2.6], [7.18, 9.47, 13.03], [6.3, 6.23, 11.3], [13.25, 7.46, 5.45], [4.66, 10.23, 4.35], [5.74, 3.93, 0.8], [4.69, 1.32, 9.27], [9.12, 6.56, 13.84], [13.78, 11.86, 9.13], [9.09, 2.91, 3.83], [12.54, 9.9, 8.2], [11.05, 0.24, 1.67], [9.12, 12.63, 12.36], [12.09, 0.31, 11.56], [9.84, 3.92, 1.73], [1.85, 9.46, 0.21], [0.75, 5.37, 10.62], [3.39, 10.0, 7.88], [12.07, 7.26, 11.06], [1.38, 10.6, 2.41], [10.95, 12.79, 5.21], [7.01, 4.06, 4.4], [3.73, 4.49, 4.46], [7.41, 1.12, 0.84], [4.72, 13.26, 8.13]], "Sb": [[6.57, 10.99, 1.2], [1.86, 2.8, 13.72], [8.12, 3.45, 13.77], [11.89, 9.12, 3.81], [1.5, 11.14, 6.42], [9.03, 11.95, 8.67], [1.85, 13.45, 10.13], [4.81, 12.91, 3.87], [4.23, 11.41, 10.01], [2.37, 7.54, 8.3], [13.99, 8.7, 12.28], [10.65, 9.25, 9.99], [11.9, 2.53, 0.61], [8.64, 7.62, 4.3], [0.54, 0.77, 3.77], [3.7, 5.08, 13.6], [8.82, 9.99, 6.42], [13.76, 6.64, 0.26], [0.81, 12.32, 12.59], [7.33, 4.33, 8.19], [2.23, 7.49, 11.19], [8.35, 12.75, 4.31], [9.11, 7.73, 8.17], [10.55, 0.05, 7.42], [3.74, 3.84, 8.4], [12.79, 5.74, 9.0], [2.35, 13.07, 2.37], [10.74, 6.48, 6.0], [3.06, 13.53, 6.06], [0.25, 3.11, 2.07], [0.3, 1.45, 8.7], [3.36, 13.1, 13.78], [6.82, 9.9, 10.26], [2.22, 9.18, 4.49]], "Se": [[5.17, 1.7, 1.48], [5.99, 5.38, 2.67], [0.25, 5.66, 4.48], [14.09, 4.44, 12.8], [5.99, 8.92, 2.86], [1.93, 7.21, 1.31], [9.19, 11.02, 2.07], [9.88, 0.83, 12.16], [12.41, 10.91, 0.33], [7.04, 13.38, 13.54], [8.36, 5.38, 10.41], [13.23, 13.51, 7.41], [9.49, 8.91, 13.2], [4.71, 6.41, 5.83], [5.08, 4.21, 11.49], [9.7, 3.35, 7.95], [5.29, 2.69, 5.24], [11.11, 5.72, 12.6], [3.75, 0.9, 11.42], [6.0, 7.38, 13.39], [12.42, 2.14, 10.1], [5.48, 10.0, 6.63], [12.59, 2.58, 5.73], [7.92, 0.67, 6.1], [11.93, 12.26, 10.78], [5.51, 7.7, 9.61], [4.06, 10.58, 13.78], [7.07, 1.28, 9.71], [2.27, 3.13, 6.3], [10.17, 6.27, 2.06], [13.72, 0.33, 13.34], [1.94, 3.33, 10.26]]}}, "density": {"method": "The volume that VASP's r²SCAN+rVV10 gave after the learned potential's quench.", "known_error": "It was about 4% under the measured density in 32 chalcogenide glasses and films.", "g_per_cm3": 5.35}, "thermal_conductivity": {"method": "Calculated by the harmonic theory of Allen and Feldman, in r²SCAN+rVV10 without spin, by our plane-wave PAW DFT code. That relaxed the cell's atoms again at its volume, to 0.003 eV/Å, and found its force constants by perturbation theory, at 300 eV and Γ. They were interpolated to 4×4×4 wavevectors. The long-ranged forces of the Born charges are left out in this cell, where the filled and empty levels at that k-point, which may be a defect's, lie within 0.5 eV, and the levels there are smeared by 0.05 eV. A mode's diffusivity sums its couplings to the others by the heat flux, and we gave that sum's delta function a Gaussian's standard deviation of 0.4 meV, which is four spacings of the lower half of the modes. The modes have Bose–Einstein statistics, and the structure is frozen at every temperature. Anharmonicity, the long free paths of sound waves, any electrons' heat and a film's interfaces are left out.", "known_error": "It usually reads low, and it failed its check on changes. For about 35 chalcogenide glasses and films at room temperature, it gave a median of about 0.75 of the measured value, and 0.6 to 1.15 for eight in ten. Most bulk selenides read about 0.7, as did Ge₂Sb₂Te₅, the best-measured film, while one laboratory's films and two Te-rich glasses mostly read high. It followed the changes among bulk Ge–Ga–Se glasses, but among like tellurides it did worse than assuming none. Other temperatures are unchecked, and many such glasses soften or crystallise below 600 K.", "at_300_k_w_per_m_k": 0.17, "along_x_y_and_z_at_300_k_w_per_m_k": [0.194, 0.156, 0.16], "by_temperature_w_per_m_k": {"100 K": 0.156, "150 K": 0.164, "200 K": 0.168, "250 K": 0.169, "300 K": 0.17, "400 K": 0.171, "500 K": 0.172, "600 K": 0.172}}, "run_times": ["r²SCAN+rVV10 relaxation, perturbation theory and Allen–Feldman sums in our DFT code (100 atoms): 960 s on 16 vCPUs (AMD EPYC)."]}